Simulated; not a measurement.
{"formula": "Ag5Ga4Sn", "space_group": "C2/m", "property": "orbital make-up of the electronic states", "method": {"name": "r²SCAN, with Löwdin's projections of the states", "program": "our DFT code", "known_error": "In our tests on 61 crystals, our DFT code and VASP agreed within 0.05 eV on a centre and 1 point on a share nine times in ten, but another choice of orbitals often changes a share by 10 to 60% of itself, and typically moves a centre by 0.1 eV, or by 0.3 for an early metal's d and 0.7 for a metal's p."}, "notes": ["Our DFT code projects the states on free atoms' orbitals, made orthogonal by Löwdin's method, and our own script averages over energy, so counts and shares are approximate.", "A shell's centre is the mean energy of the middle 80% of its filled states, over all its element's atoms, and its marks are the means around their 10% and 90% points. Its count includes its share of the bonds, so a formally empty shell has one too.", "Energies are from the Fermi level, and states are counted down to −12 eV, or −17 for Ga 4s, Ga 4p, Sn 5s and Sn 5p. A shell may have gaps between its marks, so its centre is a mean and needn't be a level. Weight in a distant band can pull a mark far out, and the centre too.", "Densities of states are of both spins, and are converged to about 5%, except beside narrow peaks and in dips. Those at the Fermi level are averaged over about 0.1 eV, so beside a steep edge they take in its tail.", "The rest of the states lies in shells that aren't named, such as most elements' outer s, or in no orbital, as between the atoms. Most metals' empty p shells aren't projected on, so their neighbours' counts and shares take in part of that weight.", "These states are calculated without spin–orbit coupling, which would split Sn 5p.", "The remaining notes are on the crystal's structure and ground state.", "r²SCAN puts grey tin, the reference for Sn, about 0.1 eV per atom too far below white tin, the metal (against the real difference in Mehl et al., arXiv:2010.07168). So a metal's formation energy can be about 0.1 eV too high for each Sn atom, as our fit to measured intermetallics also finds, with a wide scatter. That changes its energy above the hull only where elemental Sn is a competing phase."], "values": {"filled_shells": {"Ag 4d": {"electrons_per_atom": 9.8, "centre_eV": -5.22, "lower_mark_eV": -6.4, "upper_mark_eV": -4.0}, "Ga 4s": {"electrons_per_atom": 1.4, "centre_eV": -5.88, "lower_mark_eV": -9.4, "upper_mark_eV": -1.2}, "Ga 4p": {"electrons_per_atom": 2.2, "centre_eV": -3.74, "lower_mark_eV": -8.2, "upper_mark_eV": -0.6}, "Sn 5s": {"electrons_per_atom": 1.5, "centre_eV": -6.82, "lower_mark_eV": -10.6, "upper_mark_eV": -1.6}, "Sn 5p": {"electrons_per_atom": 2.4, "centre_eV": -3.98, "lower_mark_eV": -8.6, "upper_mark_eV": -0.8}}, "states_at_the_fermi_level_per_eV_per_atom": 0.32, "mean_states_per_eV_per_atom_in_ranges_from_the_fermi_level": {"−1.5 to 0 eV": 0.33, "−0.3 to 0 eV": 0.3, "0 to 0.3 eV": 0.29, "0 to 1.5 eV": 0.32}, "shares_at_the_fermi_level_percent": {"Ga 4p": 48, "Ga 4s": 13, "Sn 5p": 9, "Ag 4d": 9, "Sn 5s": 3, "the rest": 18}, "states_at_the_fermi_level_per_eV_per_atom_of_its_element": {"Ag 4d": 0.055, "Ga 4s": 0.1, "Ga 4p": 0.38, "Sn 5s": 0.086, "Sn 5p": 0.29}}, "structure": {"cell": {"a": 15.054, "b": 3.056, "c": 8.475, "beta": 110.71}, "sites": [["Ag", "2a", 0, 0, 0], ["Ag", "4i", 0.2148, 0, 0.1172], ["Ag", "4i", 0.3929, 0, 0.707], ["Ga", "4i", 0.2011, 0, 0.5955], ["Ga", "4i", 0.4027, 0, 0.1601], ["Sn", "2c", 0, 0, 0.5]], "relaxed_in": "r²SCAN", "starting_structure": "a calculated one from the Alexandria database"}, "ground_state": {"method": "r²SCAN", "program": "our DFT code", "energy_above_hull_meV_per_atom": 97, "magnetic_order": "none"}, "notes_on_the_results": {"notes": ["Within 1.5 eV of the Fermi level the density of states, per eV and atom and averaged over about 0.1 eV, is highest (0.37) at +0.65 eV. Within 1.5 eV of the Fermi level it is lowest (0.28) at +0.05 eV."]}, "run_times": {"this_property": ["Our DFT code, r²SCAN single point with density of states (10 atoms, 720 k-points, 4,356-point k-mesh for the density of states): 93 s on 16 vCPUs (AMD EPYC)."]}}